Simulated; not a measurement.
{"formula": "CuMgO2", "space_group": "Cmmm", "property": "orbital make-up of the electronic states", "method": {"name": "r²SCAN+U (U = 3 eV on Cu), with Löwdin's projections of the states", "program": "our DFT code", "known_error": "In our tests on eleven compounds of Cr to Ni, VASP's U, which acts on other orbitals than our DFT code's, gave the d states 1 to 9 points more of the valence edge, in one made the lowest empty state another band's, and moved the d states' centre up by up to 0.4 eV and the anion's p down by up to 0.6 in the five where those were compared, while another choice of orbitals often changes a share by 10 to 60% of itself."}, "notes": ["Our DFT code projects the states on free atoms' orbitals, made orthogonal by Löwdin's method, and our own script averages over energy, so counts and shares are approximate.", "A shell's centre is the mean energy of the middle 80% of its filled states, over all its element's atoms, and its marks are the means around their 10% and 90% points. Its count includes its share of the bonds, so a formally empty shell has one too.", "What a shell has below the lowest energy that is counted, as in the 2s bands of N, O and F, is left out, so its count can be short.", "Energies are from the Fermi level, and states are counted down to −12 eV. A shell may have gaps between its marks, so its centre is a mean and needn't be a level. Weight in a distant band can pull a mark far out, and the centre too.", "The U lowers the filled states of the shell that it acts on and raises the empty ones, so these figures depend on its size.", "Densities of states are of both spins, and are converged to about 5%, except beside narrow peaks and in dips. Those at the Fermi level are averaged over about 0.1 eV, so beside a steep edge they take in its tail.", "The rest of the states lies in shells that aren't named, such as most elements' outer s, or in no orbital, as between the atoms. Most metals' empty p shells aren't projected on, so their neighbours' counts and shares take in part of that weight.", "The remaining notes are on the crystal's structure and ground state.", "r²SCAN+U can choose the wrong magnetic order, or give one to a crystal that really has none."], "caution": "The crystal's structure or ground state is in some doubt; see the notes after the results.", "structure": {"cell": {"a": 5.464, "b": 10.672, "c": 2.864}, "sites": [["Cu", "2a", 0, 0, 0], ["Cu", "2b", 0.5, 0, 0], ["Mg", "4f", 0.25, 0.25, 0.5], ["O", "4i", 0, 0.1748, 0], ["O", "4j", 0, 0.3886, 0.5]], "relaxed_in": "r²SCAN+U (U = 3 eV on Cu)", "starting_structure": "a calculated one from the Alexandria database"}, "values": {"filled_shells": {"Cu 3d": {"electrons_per_atom": 9.3, "centre_eV": -3.67, "lower_mark_eV": -5.9, "upper_mark_eV": -1.5}, "O 2p": {"electrons_per_atom": 5.3, "centre_eV": -3.22, "lower_mark_eV": -5.9, "upper_mark_eV": -1.2}}, "states_at_the_fermi_level_per_eV_per_atom": 0.23, "mean_states_per_eV_per_atom_in_ranges_from_the_fermi_level": {"−1.5 to 0 eV": 0.46, "−0.3 to 0 eV": 0.12, "0 to 0.3 eV": 0.22, "0 to 1.5 eV": 0.15}, "shares_at_the_fermi_level_percent": {"O 2p": 60, "Cu 3d": 32, "the rest": 8}, "states_at_the_fermi_level_per_eV_per_atom_of_its_element": {"Cu 3d": 0.3, "O 2p": 0.28}}, "ground_state": {"method": "r²SCAN+U", "program": "our DFT code", "energy_above_hull_meV_per_atom": 156, "magnetic_order": "antiferromagnetic"}, "notes_on_the_results": {"notes": ["Within 1.5 eV of the Fermi level the density of states, per eV and atom and averaged over about 0.1 eV, is highest (0.97) at −1.30 eV. Within 1.5 eV of the Fermi level it is lowest (0.061) at +1.40 eV.", "The remaining notes are on the crystal's structure and ground state.", "Another structure of this formula, one from the Materials Project in space group Cmme, lies 127 meV per atom below the crystal.", "The electrons with a U may settle in several states, and this is the lowest that a search found in this cell.", "The crystal comes out as a metal with its U, which suits insulators: a U favours moments, and an order of charges or orbitals that would open a gap can be missed."]}, "run_times": {"this_property": ["Our DFT code, r²SCAN+U single point with density of states (16 atoms, 336 k-points, 1,656-point k-mesh for the density of states, spin-polarised): 46 s on 16 vCPUs (AMD EPYC)."]}}